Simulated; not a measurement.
{"formula": "BaAu12", "space_group": "I4/mmm", "property": "plasma frequency and Fermi velocity", "method": {"name": "r²SCAN", "program": "The DFT code and BoltzTraP2 26.3.1", "known_error": "In our tests on 28 metals, its plasma frequencies missed the measured ones by 13% in the median and were mostly too high, most of all in the magnets Fe and FeSn, at 1.7 and 2.6 times the measured."}, "notes": ["BoltzTraP2 interpolated the bands from 1503 irreducible k-points. The sums over the Fermi surface are at 300 K, without spin–orbit coupling. The plasma frequency is Drude's, unscreened. All electrons are taken to have one mean free path λ, which isn't calculated. Correlations that make electrons heavier are left out."], "structure": {"cell": {"a": 9.492, "c": 5.7}, "sites": [["Ba", "2a", 0, 0, 0], ["Au", "8f", 0.25, 0.25, 0.25], ["Au", "8i", 0.3516, 0, 0], ["Au", "8j", 0.2784, 0.5, 0]], "relaxed_in": "r²SCAN", "starting_structure": "a calculated one from the Alexandria database"}, "values": {"plasma_frequency_eV": 4.78, "rms_fermi_velocity_1e5_m_per_s": 8.55, "resistivity_times_mean_free_path_1e-16_ohm_m2": 19.6, "lowest_plasma_frequency_eV": 4.47, "highest_plasma_frequency_eV": 4.93, "resistivity_times_mean_free_path_along_best_axis_1e-16_ohm_m2": 19.2, "resistivity_times_mean_free_path_along_worst_axis_1e-16_ohm_m2": 20.5}, "ground_state": {"method": "r²SCAN", "program": "dft", "energy_above_hull_meV_per_atom": 15, "magnetic_order": "none"}, "notes_on_the_results": {"notes": ["The plasma frequency is 4.93 eV in the ab plane and 4.47 along c, with a root mean square of 4.78. On their own k-mesh, these sums have 0.24 states per eV and atom at the Fermi level.", "The resistivity times λ is 19.2 × 10⁻¹⁶ Ω m² in the ab plane and 20.5 along c, with a harmonic mean of 19.6."]}, "run_times": {"this_property": ["r²SCAN single point with band energies (13 atoms, 180 k-points, bands at 42 k-points): 21 s on 4 vCPUs (AMD EPYC).", "r²SCAN single point with band energies, 10 runs (13 atoms, 180 k-points): from 14 s (bands at 94 k-points) to 47 s (bands at 320 k-points) on 16 vCPUs, summing to 5.1 min.", "BoltzTraP2, band interpolation and Boltzmann transport, 5 runs (13 atoms): from 7 s (4 bands, 42 irreducible k-points) to 21 s (5 bands, 1,503 irreducible k-points) on 4 vCPUs (Intel Xeon), summing to 63 s.", "Together these used 87 vCPU-minutes."]}}